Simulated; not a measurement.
{"formula": "SnSe", "space_group": "P2_1/m", "property": "band gap", "method": {"name": "HSE06, without phonons or spin–orbit coupling, but for the values that name the coupling", "program": "dft"}, "notes": ["HSE06's band edges were sought on its k-mesh, at points where the ground state's bands lie at or near their edges, and where its own levels pointed to a narrower gap. So a place that symmetry doesn't fix is usually taken from those bands, and is only rough.", "The change that spin–orbit coupling makes to the gap is from HSE06 made self-consistent with it.", "Coordinates of k are in the reciprocal axes of the conventional cell."], "caution": "The crystal's structure or ground state is in some doubt; see the notes after the results.", "values": {"band_gap_eV": 0.59, "gap_type": "indirect", "valence_top_at": "near k = (0.41, 0, −0.66)", "conduction_bottom_at": "zone-boundary point k = (0, 0, 0.5)", "least_direct_gap_eV": 1.07, "least_direct_gap_at": "near k = (0.42, 0, 0.27)", "band_gap_with_spin_orbit_eV": 0.56, "least_direct_gap_with_spin_orbit_eV": 1.01}, "measured": ["Measured on SnSe (Pnma): band gap 0.92 eV (single crystal, grown by chemical vapour transport).", "Measured on SnSe (orthorhombic GeS type, Pnma): band gap 0.9 eV.", "Measured on SnSe (phase not stated): band gap 0.9 eV (indirect, bulk).", "Measured on SnSe (orthorhombic, Pnma): smallest direct gap 1.2 eV (300 K).", "Measured on SnSe (Pnma): smallest direct gap 1.3 eV (bulk).", "Measured on SnSe (orthorhombic layered, Pnma): smallest direct gap 1.06 eV (single crystal, 300 K, spectroscopic ellipsometry)."], "structure": {"cell": {"a": 4.412, "b": 4.167, "c": 6.159, "beta": 108.83}, "sites": [["Sn", "2e", 0.208, 0.25, 0.2369], ["Se", "2e", 0.3439, 0.25, 0.7058]], "relaxed_in": "r²SCAN+rVV10", "starting_structure": "a calculated one from the Alexandria database"}, "ground_state": {"method": "r²SCAN+rVV10", "program": "dft", "energy_above_hull_meV_per_atom": 16, "band_gap_eV": 0.38, "band_gap_with_spin_orbit_eV": 0.36, "magnetic_order": "none"}, "notes_on_the_results": {"notes": ["The remaining notes are on the crystal's structure and ground state.", "The crystal lies 16 meV per atom above another structure of this formula, one from the Materials Project in space group Pnma."], "on_the_method": {"known_error": "In our tests on 27 semiconductors to which it gave under 1 eV, HSE06 missed the measured gap by 0.2 eV on average."}}, "run_times": {"this_property": ["HSE06 single point with band energies, 2 runs (4 atoms): 10 s (36 k-points, bands at 2 k-points) and 27 s (160 k-points, bands at 9 k-points) on 16 vCPUs (AMD EPYC).", "HSE06+SOC single point with band energies (4 atoms, 36 k-points, bands at 2 k-points): 47 s on 16 vCPUs (AMD EPYC).", "Together these used 22 vCPU-minutes."]}}